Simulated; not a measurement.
{"formula": "Bi2OF4", "space_group": "C2/c", "property": "refractive index and optical absorption", "method": {"name": "r²SCAN with spin–orbit coupling, by independent particles, with the shift that would give HSE06's gap without the coupling, and without excitons, local fields or phonons", "program": "dft", "known_error": "In our tests it missed 15 measured gaps of compounds of Tl, Pb or Bi by 0.4 eV on average, mostly too low, and eight refractive indices were 4% too high."}, "notes": ["Each transition is smeared by 0.1 eV, which limits how well an onset is placed.", "Local fields would lower the index and the absorption most for light polarised perpendicular to its layers. In our tests on four layered semiconductors, that index less the one within the layers was 0.2 to 0.6 too high, so a large birefringence may be half the real one, and a small one many times too small or of the wrong sign.", "The remaining notes are on the crystal's structure and ground state.", "With spin–orbit coupling a gap in r²SCAN is usually too narrow, so it needn't be nearer the real one than the gap without."], "caution": "The crystal's structure or ground state is in some doubt; see the notes after the results.", "values": {"refractive_index_at_long_wavelengths": 2.0, "electronic_permittivity": 3.99, "refractive_index_at_589_nm": 2.05, "refractive_index_at_589_nm_by_polarisation": {"along b": 2.03, "at 3° from a": 2.03, "nearly perpendicular to the ab plane": 2.08}, "birefringence_at_long_wavelengths": 0.041, "birefringence_at_589_nm": 0.046, "abbe_number": 29, "onset_of_direct_absorption_at_1_per_μm_eV": 5.03, "onset_above_band_gap_eV": 0.09, "onset_of_direct_absorption_at_10_per_μm_eV": 5.4, "direct_absorption_at_589_nm_per_μm": 0, "efficiency_of_an_ideal_solar_cell_0.5_μm_thick_by_direct_absorption_percent": 0.0}, "structure": {"cell": {"a": 13.236, "b": 5.98, "c": 5.488, "beta": 115.07}, "sites": [["Bi", "8f", 0.1086, 0.2186, 0.1437], ["O", "4e", 0, 0.9817, 0.25], ["F", "8f", 0.0765, 0.3597, 0.5109], ["F", "8f", 0.2246, -0.013, 1.0075]], "relaxed_in": "r²SCAN", "starting_structure": "a calculated one from the Materials Project"}, "ground_state": {"method": "r²SCAN", "program": "dft", "energy_above_hull_meV_per_atom": 0, "magnetic_order": "none"}, "notes_on_the_results": {"notes": ["Every transition is moved up by 0.82 eV, which without the coupling would make the least direct gap 5.81 eV, as in HSE06. The coupling narrows r²SCAN's least direct gap by 0.83 eV, to 4.16 eV, which the shift makes 4.98 eV. It narrows r²SCAN's band gap by 0.75 eV, and the same change turns the 5.69 eV in HSE06 into 4.94 eV.", "Some polarisation reaches 1 per μm at 4.98 eV, and at 5.31 eV all of them do, a spread of 0.33 eV. The first polarisation lies along b and the last at 8° from a, 90° apart.", "Up to 12 eV, the mean ε₂, smoothed, has peaks of 7.2 at 6.1 eV, 6.0 at 8.2 eV and 6.0 at 9.5 eV.", "Without the coupling, by the same functional and shift, absorption would reach 1 per μm at 5.82 eV, which is 0.13 eV above its band gap of 5.69 eV; the spread between polarisations would be 0.26 eV; the index at 589 nm would be 1.99; the Abbe number would be 35.7; a film's efficiency would be 0.0%.", "The remaining notes are on the crystal's structure and ground state.", "The crystal's relaxation moved far from the starting structure.", "Without spin–orbit coupling, a wide gap in r²SCAN of an oxide of Bi is typically within about 10% of the measured edge of absorption."]}, "run_times": {"this_property": ["r²SCAN single point, 2 runs (14 atoms): 8 s (48 k-points) and 16 s (200 k-points) on 4 vCPUs (AMD EPYC).", "HSE06 single point with band energies (14 atoms, 30 k-points, bands at 9 k-points): 25 s on 16 vCPUs (AMD EPYC).", "r²SCAN+SOC single point with band energies (14 atoms, 48 k-points, with a search for the band edges over many further k-points): 16 s on 16 vCPUs (AMD EPYC).", "r²SCAN+SOC single point with independent-particle optics (14 atoms, 75 k-points, 2,025-point k-mesh for the optics, 86 empty bands): 53 min on 16 vCPUs (AMD EPYC).", "r²SCAN single point with independent-particle optics (14 atoms, 75 k-points, 2,025-point k-mesh for the optics, 43 empty bands): 2.4 min on 16 vCPUs (AMD EPYC).", "r²SCAN single point with independent-particle optics (14 atoms, 75 k-points, 43 empty bands): 2.8 min on 4 vCPUs (AMD EPYC).", "Together these used 15 vCPU-hours."]}}